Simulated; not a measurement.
{"material": "amorphous SiO₂/largely crystalline HfO₂ with an oxide layer of Sm, at 10.9×10¹⁴ cations/cm²", "family": "thinner and thicker dipole layers between amorphous silica and largely crystalline hafnia", "design": {"dopant": "Sm", "codopant": null, "share": 50, "cations": 12}, "added_cations_1e14_per_cm2": {"Sm": 10.88}, "method": "Learned potentials made this structure. NEP89 quenched the two films, and PET-MAD relaxed them, and then, with every mass set to 25 u, melted the middle of the stack at 5000 K, held it at 3200 K for 4.5 ps, cooled it to 1400 K in 9 ps and then to 100 K, and relaxed it. r²SCAN in our DFT code at 500 eV (PAW, Γ point, dipole correction) then relaxed it for up to 12 steps, towards 0.12 eV/Å. Atoms tagged 0 stayed where the potentials put them, and those tagged 2 moved as one body. The undoped stacks' and crystalline oxides' values were calculated beforehand in our DFT code, with the same PAW files. A threshold shift is the vacuum step of a blank, which is the same stack with a layer of HfO₂, less this stack's. The learned potential is poor for open 4f shells, so it melted Y in place of Sm, and only the DFT relaxation tells the two apart. There Sm is trivalent, with its 4f electrons held in the core, so their levels are left out of the gap. The blank's layer has as many cations as this one. What HSE06 adds to the blank is taken from a blank with eight. No cell was tested for whether bonds still join the silica to the hafnia.", "check_against_measurements": "At this dose the method failed its check. With La, Al and Y, mean shifts from the blank were 0.37 V off, where predicting no shift gives 0.29, though the three came out in the measured order. From the stack with no layer, which wasn't the check's zero, they were 0.20 V off. The measured values were interpolated or scaled from other doses, and the other elements and quantities are unchecked at this one. No measured shift was compared for Sm.", "limits": "There is no silicon channel, gate metal or fixed charge, and the layer was put at the interface by hand. The potentials have no explicit long-range electrostatics. PET-MAD's energies favour large dipoles more than r²SCAN's do, so it probably exaggerates differences between layers. The slab's free faces can set its gap. The melt's height is fixed by an assumed volume for each oxide, which the added thickness mostly repeats.", "note": "This is one small glass. Its step scatters from glass to glass by 0.6 to 1.2 V, depending on the layer, so only the mean of many is a prediction. A state's shares are as our DFT code divides it among the atoms, and another division would give other shares.", "caution": "Some of these results are doubtful; see the notes after them.", "zero_of_the_shifts": "The blank only adds HfO₂ to HfO₂, which should shift nothing, yet its vacuum step lies 0.41 ± 0.05 V from that of the stack with no layer, for an unknown cause. So the zero of these shifts is unsure by about that much, and those from the blank were mostly more negative than the measured ones.", "threshold_shift_of_all_cells_V": {"mean": -0.687, "standard_error": 0.083, "cells": 125, "mean_from_the_stack_with_no_layer": -0.275}, "r2SCAN": {"vacuum_step_hafnia_less_silica_eV": -1.199, "slab_gap_eV": 3.952, "highest_filled_state_shares": {"O": 0.96, "Si": 0.04, "Hf": 0.0, "Sm": 0.0}, "lowest_empty_state_shares": {"O": 0.52, "Si": 0.02, "Hf": 0.05, "Sm": 0.41}, "threshold_shift_V": -0.21, "largest_force_left_eV_per_angstrom": 0.375, "dopants": {"Sm": {"effective_coordination_number": 5.58, "oxygen_bond_angstrom": 2.342, "share_of_its_oxygens_on_Si": 0.37, "share_of_its_oxygens_on_Hf": 0.53}}, "Si_O_Si_bridges": 43, "oxygens_on_one_Si": 11, "O_O_bonds": 0}, "structure_from_the_learned_potentials": {"cell_angstrom": [10.5, 10.5, 31.0], "elements": "O O Si O O O O O O O Si O O O Si Si O O Si Si O O Si Si O O Si O Si Si O Si Si Si Si Si O Si Si O Si O Si O O O O O Si O O O O O O Si O O O O O O O Si O O Si O O O O O Hf O O Hf O O O O O Hf Hf Hf O Hf O O O O Hf O O O Hf O O Hf Hf O O O O O O O Hf O O O Hf Hf Hf O O O O O O O O Hf O O O Hf Hf Hf O Hf O Hf O O Hf O O O O Hf Hf Hf O O O O O O O Sm Sm O Sm Sm O Sm O Sm Sm Sm O Sm O O O O Sm O O O Sm O Sm O", "tags": "010111010010110100001001011111000111000000000101000011110111110111111000211212212211112222212211112211211212211121122121221121121222211211221221111111111111111111111111111111", "positions_angstrom": [[8.918, 8.432, 8.586], [3.092, 0.778, 12.335], [9.775, 1.052, 7.352], [7.597, 9.794, 10.342], [1.655, 2.338, 13.993], [5.484, 0.388, 11.288], [4.837, 8.443, 8.184], [4.342, 6.841, 13.876], [6.283, 1.078, 8.8], [0.777, 1.049, 6.765], [8.136, 6.144, 12.016], [5.702, 6.305, 5.756], [0.627, 0.9, 11.638], [5.054, 6.428, 10.175], [7.134, 6.383, 6.628], [5.134, 1.365, 16.195], [3.78, 4.45, 5.501], [2.109, 9.531, 5.64], [1.842, 8.138, 6.481], [5.511, 2.351, 8.154], [9.95, 8.814, 11.182], [2.535, 3.349, 7.454], [4.111, 5.93, 6.151], [8.333, 3.5, 10.66], [6.579, 3.515, 7.931], [8.696, 6.838, 13.382], [0.249, 1.701, 10.231], [4.361, 4.636, 12.006], [1.593, 1.025, 12.936], [8.71, 8.594, 10.19], [4.159, 5.885, 7.775], [8.142, 3.76, 7.653], [2.794, 3.078, 9.023], [1.569, 3.999, 14.168], [2.795, 5.036, 11.49], [3.199, 7.552, 12.957], [8.94, 2.442, 7.053], [2.239, 0.499, 6.338], [9.228, 8.556, 6.995], [8.087, 7.658, 6.226], [5.133, 6.892, 8.618], [8.111, 5.044, 6.628], [3.501, 2.99, 6.19], [4.367, 2.756, 9.223], [4.866, 2.257, 6.68], [1.803, 4.448, 12.614], [2.849, 6.98, 5.832], [6.631, 4.176, 10.617], [3.508, 9.333, 8.513], [3.264, 0.193, 7.619], [6.653, 6.576, 8.17], [2.259, 8.384, 8.05], [8.07, 7.159, 10.76], [2.761, 6.658, 11.642], [8.693, 4.664, 11.854], [4.03, 10.234, 11.515], [0.204, 7.961, 6.538], [2.581, 4.424, 10.016], [7.641, 1.96, 10.874], [6.48, 6.033, 12.404], [2.801, 4.672, 15.082], [4.841, 3.03, 16.096], [8.663, 4.085, 9.164], [6.794, 0.703, 10.328], [3.444, 9.753, 10.072], [9.923, 2.907, 10.828], [5.655, 5.269, 11.153], [1.729, 2.026, 9.598], [0.232, 4.546, 14.871], [9.102, 10.183, 6.743], [2.8, 1.732, 5.407], [9.939, 0.973, 8.972], [10.283, 8.004, 25.166], [4.977, 10.47, 21.941], [8.19, 7.85, 21.172], [6.783, 2.756, 25.168], [1.505, 5.18, 21.892], [1.536, 4.049, 25.54], [3.283, 1.281, 23.779], [4.996, 7.96, 21.474], [10.282, 9.255, 23.582], [3.283, 2.755, 25.166], [3.662, 9.057, 17.999], [10.374, 9.081, 21.386], [6.97, 2.451, 19.873], [8.603, 6.31, 20.013], [8.533, 1.61, 25.593], [3.283, 6.532, 23.781], [6.784, 6.531, 23.78], [8.532, 9.299, 25.54], [8.534, 5.418, 24.068], [8.601, 10.334, 21.98], [10.284, 6.533, 23.777], [1.532, 1.608, 25.591], [5.156, 1.218, 20.117], [6.896, 5.116, 19.855], [3.144, 4.943, 19.888], [10.34, 3.614, 21.452], [3.283, 8.005, 25.168], [5.033, 1.609, 25.592], [1.613, 2.666, 21.387], [9.853, 10.12, 19.72], [10.283, 1.282, 23.78], [6.729, 8.692, 15.979], [6.817, 10.447, 20.025], [5.034, 6.859, 25.592], [6.138, 7.153, 17.15], [6.782, 9.254, 23.584], [10.282, 4.006, 23.586], [3.862, 0.407, 16.729], [6.642, 9.111, 21.527], [8.566, 1.126, 20.36], [6.784, 8.004, 25.167], [1.566, 2.558, 17.164], [1.49, 10.28, 21.88], [5.029, 4.049, 25.541], [8.53, 4.051, 25.542], [1.558, 7.809, 21.566], [6.783, 1.282, 23.781], [4.008, 7.621, 16.615], [8.536, 6.858, 25.593], [5.033, 0.168, 24.068], [3.681, 10.302, 19.707], [4.974, 2.605, 21.568], [3.283, 4.005, 23.582], [3.24, 3.733, 21.536], [6.835, 3.822, 21.5], [1.532, 0.169, 24.065], [5.085, 5.116, 21.916], [5.033, 5.419, 24.068], [5.032, 9.299, 25.541], [8.532, 0.17, 24.067], [6.783, 4.004, 23.584], [8.05, 7.031, 18.106], [3.198, 9.127, 21.389], [1.531, 9.299, 25.538], [10.28, 5.028, 19.889], [8.533, 5.143, 21.867], [3.283, 9.253, 23.583], [10.283, 2.755, 25.168], [1.518, 6.328, 20.109], [1.532, 5.419, 24.068], [1.532, 6.858, 25.593], [4.452, 2.645, 18.893], [8.571, 2.552, 21.856], [1.068, 10.436, 14.018], [1.702, 9.059, 17.272], [10.225, 7.383, 15.983], [10.358, 7.554, 19.719], [8.967, 5.708, 15.472], [10.45, 3.75, 17.97], [1.859, 7.771, 13.839], [1.408, 0.615, 16.196], [4.952, 4.845, 14.45], [1.53, 5.548, 17.831], [1.917, 6.92, 16.01], [5.792, 0.861, 14.815], [9.952, 8.727, 17.809], [6.542, 8.009, 13.924], [3.254, 3.946, 17.636], [5.469, 8.18, 18.708], [6.549, 3.523, 17.954], [6.427, 1.322, 17.246], [8.183, 9.496, 13.836], [9.764, 0.063, 16.594], [4.091, 8.876, 12.456], [10.163, 8.75, 13.293], [9.899, 2.488, 19.665], [6.642, 6.047, 15.294], [8.522, 4.148, 17.043], [4.899, 6.326, 20.005], [5.211, 5.359, 17.733], [7.714, 0.113, 15.638], [2.998, 7.729, 19.541]]}, "structure_after_r2SCAN": {"cell_angstrom": [10.5, 10.5, 31.0], "elements": "O O Si O O O O O O O Si O O O Si Si O O Si Si O O Si Si O O Si O Si Si O Si Si Si Si Si O Si Si O Si O Si O O O O O Si O O O O O O Si O O O O O O O Si O O Si O O O O O Hf O O Hf O O O O O Hf Hf Hf O Hf O O O O Hf O O O Hf O O Hf Hf O O O O O O O Hf O O O Hf Hf Hf O O O O O O O O Hf O O O Hf Hf Hf O Hf O Hf O O Hf O O O O Hf Hf Hf O O O O O O O Sm Sm O Sm Sm O Sm O Sm Sm Sm O Sm O O O O Sm O O O Sm O Sm O", "tags": "010111010010110100001001011111000111000000000101000011110111110111111000211212212211112222212211112211211212211121122121221121121222211211221221111111111111111111111111111111", "positions_angstrom": [[8.918, 8.432, 8.586], [3.11, 0.737, 12.281], [9.775, 1.052, 7.352], [7.581, 9.777, 10.322], [1.662, 2.372, 13.714], [5.517, 0.428, 11.285], [4.837, 8.443, 8.184], [4.15, 6.705, 13.701], [6.283, 1.078, 8.8], [0.777, 1.049, 6.765], [8.032, 6.157, 11.948], [5.702, 6.305, 5.756], [0.607, 0.822, 11.54], [5.064, 6.42, 10.151], [7.134, 6.383, 6.628], [5.133, 0.978, 15.902], [3.78, 4.45, 5.501], [2.109, 9.531, 5.64], [1.842, 8.138, 6.481], [5.511, 2.351, 8.154], [9.958, 8.723, 11.068], [2.535, 3.349, 7.454], [4.111, 5.93, 6.151], [8.336, 3.492, 10.654], [6.579, 3.515, 7.931], [8.651, 6.885, 13.237], [0.252, 1.704, 10.198], [4.292, 4.589, 11.839], [1.592, 1.002, 12.804], [8.673, 8.563, 10.162], [4.159, 5.885, 7.775], [8.142, 3.76, 7.653], [2.794, 3.078, 9.023], [1.622, 3.979, 14.004], [2.76, 5.093, 11.349], [3.209, 7.55, 12.712], [8.94, 2.442, 7.053], [2.239, 0.499, 6.338], [9.228, 8.556, 6.995], [8.087, 7.658, 6.226], [5.133, 6.892, 8.618], [8.111, 5.044, 6.628], [3.501, 2.99, 6.19], [4.367, 2.756, 9.223], [4.866, 2.257, 6.68], [1.753, 4.624, 12.512], [2.849, 6.98, 5.832], [6.607, 4.086, 10.576], [3.508, 9.333, 8.513], [3.264, 0.193, 7.619], [6.653, 6.576, 8.17], [2.259, 8.384, 8.05], [7.96, 7.15, 10.682], [2.764, 6.718, 11.372], [8.646, 4.672, 11.844], [4.081, 10.242, 11.465], [0.204, 7.961, 6.538], [2.508, 4.449, 9.907], [7.701, 1.929, 10.883], [6.404, 5.954, 12.334], [2.891, 4.527, 14.916], [4.89, 2.619, 15.663], [8.663, 4.085, 9.164], [6.825, 0.703, 10.313], [3.453, 9.764, 10.057], [9.953, 2.926, 10.819], [5.631, 5.204, 11.061], [1.746, 2.015, 9.6], [0.343, 4.503, 14.806], [9.102, 10.183, 6.743], [2.8, 1.732, 5.407], [9.939, 0.973, 8.972], [10.324, 7.703, 24.791], [5.005, 10.233, 21.569], [7.776, 7.394, 20.59], [6.823, 2.455, 24.794], [1.549, 4.9, 21.528], [1.576, 3.748, 25.165], [3.323, 0.98, 23.404], [4.952, 7.723, 21.229], [10.322, 8.954, 23.208], [3.323, 2.454, 24.792], [3.746, 8.835, 17.751], [10.502, 8.89, 21.05], [6.993, 2.163, 19.533], [8.646, 5.943, 19.662], [8.574, 1.309, 25.218], [3.323, 6.23, 23.406], [6.824, 6.23, 23.405], [8.572, 8.998, 25.166], [8.574, 5.117, 23.693], [8.616, 9.954, 21.59], [10.324, 6.232, 23.402], [1.572, 1.307, 25.216], [5.195, 0.989, 19.769], [6.971, 4.744, 19.456], [3.188, 4.724, 19.55], [10.39, 3.328, 21.055], [3.324, 7.704, 24.793], [5.073, 1.308, 25.217], [1.661, 2.402, 20.923], [9.955, 9.917, 19.401], [10.323, 0.981, 23.405], [7.354, 8.646, 16.024], [6.857, 10.208, 19.647], [5.074, 6.558, 25.218], [6.292, 7.108, 16.842], [6.822, 8.953, 23.209], [10.322, 3.705, 23.211], [3.868, 0.165, 16.57], [6.632, 8.879, 21.145], [8.599, 0.852, 19.998], [6.825, 7.702, 24.792], [1.611, 2.449, 16.834], [1.551, 10.063, 21.525], [5.069, 3.748, 25.166], [8.57, 3.75, 25.168], [1.636, 7.572, 21.208], [6.824, 0.98, 23.406], [4.389, 7.734, 16.166], [8.576, 6.557, 25.218], [5.073, -0.133, 23.693], [3.707, 10.085, 19.382], [5.017, 2.334, 21.25], [3.323, 3.704, 23.208], [3.278, 3.469, 21.152], [6.874, 3.499, 21.143], [1.572, -0.132, 23.69], [5.161, 4.814, 21.569], [5.073, 5.118, 23.693], [5.073, 8.998, 25.166], [8.572, -0.131, 23.693], [6.823, 3.703, 23.21], [8.264, 6.477, 17.639], [3.263, 8.865, 21.042], [1.571, 8.998, 25.164], [10.374, 4.756, 19.525], [8.598, 4.831, 21.485], [3.324, 8.952, 23.208], [10.324, 2.454, 24.794], [1.554, 6.084, 19.736], [1.572, 5.118, 23.693], [1.572, 6.557, 25.218], [4.462, 2.421, 18.616], [8.631, 2.223, 21.515], [1.072, 10.459, 13.909], [1.808, 8.749, 17.035], [10.352, 7.364, 15.522], [10.294, 7.311, 19.53], [8.916, 5.681, 15.193], [10.405, 3.599, 17.476], [1.891, 7.901, 13.543], [1.53, 0.404, 16.064], [5.081, 4.765, 14.232], [1.542, 5.511, 17.575], [2.068, 6.819, 15.631], [5.688, 0.135, 14.629], [9.85, 8.45, 17.47], [6.319, 8.47, 13.889], [3.29, 3.819, 17.332], [5.597, 8.011, 18.478], [6.583, 3.298, 17.558], [6.412, 1.023, 16.944], [8.148, 9.672, 13.565], [9.886, -0.032, 16.491], [4.211, 8.847, 12.352], [10.173, 8.692, 13.219], [9.829, 2.286, 19.246], [6.628, 6.152, 15.025], [8.446, 3.622, 16.338], [5.024, 6.096, 19.691], [5.27, 5.226, 17.272], [8.015, 0.327, 15.414], [3.08, 7.479, 19.195]]}, "notes_on_the_results": {"known_limit": "Where our DFT code holds a lanthanide's 4f shell in the core, it uses pslibrary's PAW files with an added f projector. That projector was set by agreement with VASP, so a repeat in VASP isn't wholly independent. "}, "run_times": ["melt and quench of 2 cells with the learned potential PET-MAD, 64 runs (174 atoms): 2,109 to 6,602 s each on 4 vCPUs (AMD EPYC, Intel Xeon).", "r²SCAN relaxation in our DFT code, 126 runs (174 atoms): 210 to 1,578 s each on 16 vCPUs (AMD EPYC, Intel Xeon).", "HSE06 single point in our DFT code, 4 runs (174 atoms): 785 to 1,140 s each on 16 vCPUs (AMD EPYC, Intel Xeon)."]}